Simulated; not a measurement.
{"formula": "Sc8Ni2Ir", "space_group": "C2/m", "property": "optical response and colour of a metal", "method": {"name": "r²SCAN", "program": "dft", "known_error": "In our tests on 21 metals, its reflectance near 633 nm missed the measured one by 4 percentage points in the median, but by 19 to 28 in copper, TiN and AuAl₂, and in an earlier test by 38 in VN."}, "notes": ["The spectrum is that of independent particles, without local fields or spin–orbit coupling. The free electrons' damping isn't calculated, but taken as 0.1 eV. The transitions between bands are smeared by 0.1 eV, and their lifetimes, which would smooth peaks and dips, are left out.", "A reflectance is a flat surface's at normal incidence, and the colour is that of its mirror reflection in daylight. They and ε are means over polarisations. The film is free-standing and has that mean ε, and the sunlight is AM1.5G. The sphere is far smaller than the wavelength, and a value for a range is a mean over photon energy.", "The lowest plasmon is taken as the first energy at which ε₁ rises through zero with an ε₂ under 2, or under 5 if that zero is sharp. The strongest peak of energy loss can lie far higher. Over 8 eV ε₁ often grazes zero, so the plasmon can be many eV wide, and another zero could have counted. Its energy hasn't been tested against measurement."], "structure": {"cell": {"a": 15.691, "b": 4.68, "c": 6.246, "beta": 109.2}, "sites": [["Sc", "4i", 0.0979, 0, 0.4514], ["Sc", "4i", 0.1719, 0, 0.9739], ["Sc", "4i", 0.3047, 0, 0.6916], ["Sc", "4i", 0.4666, 0, 0.2079], ["Ni", "4i", 0.3182, 0, 0.3063], ["Ir", "2a", 0, 0, 0]], "relaxed_in": "r²SCAN", "starting_structure": "a guess, made by putting other elements into another crystal's structure, and relaxing or resizing it with learned potentials"}, "values": {"unscreened_plasma_energy_of_free_electrons_eV": 1.83, "least_unscreened_plasma_energy_over_polarisations_eV": 1.34, "polarisation_of_plasmon_and_onset": "in the direction in which the crystal conducts best", "lowest_plasmon_eV": 13.19, "interband_onset_eV": null, "reflectance_percent": {"450 nm": 46, "550 nm": 45, "633 nm": 49, "650 nm": 49}, "permittivity_at_633_nm": {"ε1": 3.1, "ε2": 17}, "interband_ε2": {"0.5 eV": 46, "0.75 eV": 36, "1 eV": 26, "1.25 eV": 22, "1.5 eV": 21, "2 eV": 17, "3 eV": 14, "5 eV": 7.2}, "colour_CIELAB": {"L*": 74, "a*": 2, "b*": 0, "C*": 2}, "sunlight_absorbed_by_an_opaque_piece_percent": 49, "daylight_through_a_10_nm_film_percent": 28, "width_of_hyperbolic_range_eV": 0.0, "absorption_of_a_small_sphere_in_water_um2_per_um3": {"400 to 700 nm": 14, "700 to 1350 nm": 5.4}, "mean_interband_ε2_from_800_to_2500_nm": 29}, "ground_state": {"method": "r²SCAN", "program": "dft", "energy_above_hull_meV_per_atom": 0, "magnetic_order": "none"}, "notes_on_the_results": {"notes": ["The free electrons' plasma energy is 1.83 eV (2.2 along b, 1.8 at 5° from c and 1.3 nearly perpendicular to the bc plane). The plasmon is given for light polarised in the direction in which the crystal conducts best. That polarisation's ε₁ first rises through zero at 0.51 eV, but with an ε₂ of 35 that is too damped to count as a plasmon. The lowest zero that is sharp, or has little loss, is the plasmon at 13.19 eV.", "For light polarised in the direction in which the crystal conducts best, the ε₂ of the transitions between bands is already over 1 at 0.3 eV, the lowest energy that is looked at, so no onset is given. A clear window, in which it stays under 1 just above the plasmon, is looked for only where the plasmon lies under 5 eV.", "At 633 nm, by axis, ε is −0.96 + 17i at 20° from c, 3.7 + 21i at 40° from a and 6.5 + 15i along b. Depending on the polarisation, the reflectance runs from 44 to 52%, a contrast of 8 points.", "The absorption of a small sphere of it in water has no strong, clear peak between 0.5 and 5 eV, but rises to 74 μm² per μm³ by 5 eV. The sphere's plasmon needs ε₁ near −3.5 and a small ε₂.", "From 1.64 eV to 2.10 eV, ε₁ is negative for one polarisation and positive for another, and that is the widest of several such stretches. But to count as hyperbolic it has to be larger in size than ε₂ in both, and no such range is 0.05 eV wide. Within that stretch it comes nearest at 1.80 eV, where ε is −1.5 + 19i at 23° from c and 6.5 + 21i at 42° from a."]}, "run_times": {"this_property": ["r²SCAN single point with independent-particle optics (11 atoms, 315 k-points, 189 bands, k·p interpolation between the k-points): 66 s on 16 vCPUs (AMD EPYC)."]}}